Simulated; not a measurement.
{"formula": "UO", "space_group": "Fm-3m", "property": "relaxed structure and ground state", "method": {"name": "AM05", "program": "VASP 6.6.1", "in_general": "The crystal is relaxed with density functional theory in VASP, a plane-wave PAW code, using AM05, a GGA functional, with spin. DFT starts from a learned potential's guess (PET-MAD or PET-OMat) where that lies near the starting structure, and from the starting structure too where the guess goes far. A few collinear magnetic orders are tried wherever a moment survives, and the relaxation keeps the starting symmetry unless such an order lowers it. All this is at 0 K, for perfectly ordered crystals, without zero-point energy, spin–orbit coupling, a Hubbard U or long-range dispersion forces. VASP gives the energies, forces and stresses, and our own optimiser moves the atoms and the cell, with the stress corrected for the finite cutoff.", "caveats": ["The moments on uranium are the spins alone, without the orbital moment, which opposes the spin and is usually as large or larger. The real moments on uranium, and their order, may be quite different, and in many such metals they vanish.", "Spin–orbit coupling, which is left out, splits the 5f bands of uranium, and DFT can miss strong correlation in them, so the real states at the Fermi level may be quite different.", "The ground state's runs didn't search the filling of the open d or f shell, so a state of lower energy, perhaps with a gap, may have been missed.", "Rock-salt UO is known only with some C or N in place of O. This is the ideal pure compound."]}, "notes": ["The moments on uranium are the spins alone, without the orbital moment, which opposes the spin and is usually as large or larger. The real moments on uranium, and their order, may be quite different, and in many such metals they vanish.", "Uranium has no stable isotope, so this crystal is radioactive."], "structure": {"cell": {"a": 4.784}, "sites": [["U", "4a", 0, 0, 0], ["O", "4b", 0.5, 0.5, 0.5]], "relaxed_in": "AM05", "starting_structure": "a calculated one from the Materials Project", "before_relaxation": {"space_group": "Fm-3m", "cell": {"a": 4.863}, "sites": [["U", "4a", 0, 0, 0], ["O", "4b", 0.5, 0.5, 0.5]]}}, "values": {"volume_Å3_per_atom": 13.68, "density_g_per_cm3": 15.42, "band_gap_eV": 0.0, "magnetic_order": "ferromagnetic", "net_spin_moment_μB_per_formula_unit": 1.79, "largest_atomic_spin_moment_μB": 1.4}, "notes_on_the_results": {"notes": ["Relaxed UO: space group Fm-3m, 2 atoms in the primitive cell, 13.68 Å³ per atom, 15.42 g/cm³", "Neighbours: U has 6 O at 2.39 Å [UO₆ octahedron]. O has 6 U at 2.39 Å. The shortest U–U distance is 3.38 Å.", "Elemental O couldn't be calculated in AM05, so there is no formation energy.", "Magnetism: ferromagnetic, with a net moment of 1.79 μB per formula unit (μ₀M = 0.764 T). The pairs that O bridges at over 140° are U–O–U at 4.78 Å (180°). The moments within atomic spheres, whose radii are about 0.4 of each atom's shortest bond and so grow with it, are U 1.40, O −0.03 μB.", "This is the lowest state found from 15 collinear starts. On the structure relaxed from parallel spins, rougher runs with fewer k-points give the states these energies in meV per U, by the share of U–U pairs that are opposed: parallel, 0; 1/4 at 3.38 Å and half at 4.78 Å, +40; half at 3.38 Å and all at 4.78 Å, +49; 1/3 at 3.38 Å and 1/3 at 4.78 Å, +49. With each relaxed and with the full k-points, the best other state lies 17.0 meV per U higher. The list leaves out further states, from +82 up.", "Band gap (AM05): none, so it is a metal. The density of states at the Fermi level, averaged over about 0.1 eV, is 1.90 per eV per atom. Its spin polarisation is 72%, in favour of the majority spin. Spin–orbit coupling, which is left out, splits the 5f bands of uranium, and DFT can miss strong correlation in them, so the real states at the Fermi level may be quite different."]}, "run_times": {"this_calculation": ["The learned potential PET-OMat, first guess at the structure, which DFT may not use (2 atoms): 12 s on 4 vCPUs (AMD EPYC).", "VASP, AM05 single point, 18 runs: from 10 s (2 atoms, 8×8×8 k-mesh, light settings) to 87 s (8 atoms, 432 k-points, spin-polarised) on 16 vCPUs, summing to 7.5 min.", "The learned potential PET-OMat, finite-difference Hessian to precondition DFT's relaxation, 6 runs: from 11 s (2 atoms) to 14 s (4 atoms) on 4 vCPUs (AMD EPYC), summing to 71 s.", "VASP, AM05 relaxation, 6 runs (spin-polarised): from 41 s (2 atoms, 12×12×12 k-mesh, 3 steps) to 4.6 min (8 atoms, 196 k-points, 6 steps) on 16 vCPUs (AMD EPYC), summing to 12 min.", "VASP, AM05 single point with band energies (2 atoms, 16×16×16 k-mesh, bands at 145 k-points, spin-polarised): 29 s on 16 vCPUs (AMD EPYC).", "Together these used 5.4 vCPU-hours."]}}